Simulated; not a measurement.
{"formula": "YNi7O12", "space_group": "Im-3", "property": "Bader charges", "method": {"name": "r²SCAN+U (U = 2.4 eV on Ni), with Bader's analysis of the density", "program": "our DFT code", "known_error": "In our tests on over 100 crystals, our DFT code's and VASP's mean charges of an element differed by 0.01 e in the median, and by about 0.3 e at most, in perchlorates, where our DFT code's match a calculation with all the electrons."}, "notes": ["A Bader charge is not an oxidation state: in a salt it's usually smaller, and in an alloy it also counts how the atoms share the space.", "Our own script averages the atoms' charges, and gives any maximum of the density on a bond between two like atoms of a non-metal or metalloid to those atoms.", "Electrons between the atoms, as in an electride, count as an atom's unless the density has a maximum there.", "The remaining notes are on the crystal's structure and ground state.", "r²SCAN+U can choose the wrong magnetic order, or give one to a crystal that really has none."], "caution": "The crystal's structure or ground state is in some doubt; see the notes after the results.", "structure": {"cell": {"a": 7.189}, "sites": [["Y", "2a", 0, 0, 0], ["Ni", "6b", 0, 0.5, 0.5], ["Ni", "8c", 0.25, 0.25, 0.25], ["O", "24g", 0, 0.1744, 0.3071]], "relaxed_in": "r²SCAN+U (U = 2.4 eV on Ni)", "starting_structure": "a calculated one from the Open Quantum Materials Database"}, "values": {"mean_charges_e": {"Y": 2.28, "Ni": 1.47, "O": -1.05}, "mean_basin_volumes_Å3": {"Y": 11.6, "Ni": 7.7, "O": 10.0}}, "ground_state": {"method": "r²SCAN+U", "program": "our DFT code", "energy_above_hull_meV_per_atom": 72, "magnetic_order": "ferromagnetic"}, "notes_on_the_results": {"notes": ["The remaining notes are on the crystal's structure and ground state.", "The Ni ions lie on a symmetry axis and, by a rough count from the net moment, may have their d level partly filled, and no run started from a Jahn–Teller distortion that alternates from ion to ion. So r²SCAN+U could have missed a gap that needs such a distortion, or an order of the orbitals or charges.", "The crystal comes out as a metal with its U, which suits insulators: a U favours moments, and an order of charges or orbitals that would open a gap can be missed."]}, "run_times": {"this_property": ["Our DFT code, r²SCAN+U single point with Bader charges (20 atoms, 8×8×8 k-mesh, spin-polarised): 30 s on 16 vCPUs (AMD EPYC)."]}}